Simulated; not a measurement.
{"formula": "DyMn6Ge6", "space_group": "P6/mmm", "property": "electric field gradients and quadrupole couplings", "method": {"name": "r²SCAN", "program": "our DFT code", "known_error": "In our tests on 74 crystals, none a known magnet or with a U, 83 quadrupole couplings lay typically 10% from the measured ones, but small ones can be far off, and in four salts with nearly degenerate d orbitals Fe's Mössbauer splittings were mostly 1.6 to 3 times too large."}, "notes": ["The gradients are for atoms at rest. Vzz is the tensor's principal value of largest size. A coupling is the size of eQVzz/h, for the isotope's tabulated quadrupole moment Q (Stone, IAEA, INDC(NDS)-0833, 2021). A site's number counts its element's sites in the structure's order.", "The gradients are those of the magnetic state, whose order, uneven filling of the orbitals or slight distortion can give a site a gradient or an asymmetry that the structure's symmetry forbids. Where it makes a site's atoms differ, the largest is given. An NQR line leaves out the hyperfine field of that order, which would split it.", "In our tests on five metals of lanthanides with 4f in the core, each relaxed in both codes, our DFT code's and VASP's gradients at atoms other than the lanthanide and Pt differed by up to a quarter, and small ones and their asymmetries by more.", "Any hyperfine field from the 4f moments of Dy is left out.", "The remaining notes are on the crystal's structure and ground state.", "Dy is calculated as trivalent, with its 4f electrons held in the core, so their moment and levels are left out. Its PAW file is pslibrary's, regenerated with an added f projector that was set by agreement with VASP.", "r²SCAN can give a metal moments that are too large, or that the real one lacks, and can choose the wrong order."], "caution": "Some of these results are doubtful; see the notes after them.", "values": {"sites": {"Dy": {"Vzz_1e21_V_per_m2": null}, "Mn": {"Vzz_1e21_V_per_m2": -4.21, "asymmetry": 0.73, "Vzz_axis": "at right angles to c", "isotope": "55Mn", "quadrupole_coupling_size_MHz": 33.6, "highest_NQR_line_MHz": 9.29}, "Ge1": {"Vzz_1e21_V_per_m2": -9.2, "asymmetry": 0.0, "isotope": "73Ge", "quadrupole_coupling_size_MHz": 43.6, "highest_NQR_line_MHz": 7.27}, "Ge2": {"Vzz_1e21_V_per_m2": -17.3, "asymmetry": 0.0, "isotope": "73Ge", "quadrupole_coupling_size_MHz": 81.8, "highest_NQR_line_MHz": 13.6}, "Ge3": {"Vzz_1e21_V_per_m2": -5.08, "asymmetry": 0.0, "isotope": "73Ge", "quadrupole_coupling_size_MHz": 24.1, "highest_NQR_line_MHz": 4.01}}}, "structure": {"cell": {"a": 5.178, "c": 8.139}, "sites": [["Dy", "1a", 0, 0, 0], ["Mn", "6i", 0.5, 0, 0.2515], ["Ge", "2c", "1/3", "2/3", 0], ["Ge", "2d", "1/3", "2/3", 0.5], ["Ge", "2e", 0, 0, 0.3444]], "relaxed_in": "r²SCAN", "starting_structure": "a measured one from the Crystallography Open Database"}, "ground_state": {"method": "r²SCAN", "program": "our DFT code", "energy_above_hull_meV_per_atom": 30, "magnetic_order_without_4f_moments": "antiferromagnetic"}, "notes_on_the_results": {"notes": ["In 10²¹ V/m², Vzz comes out as −2.2 (asymmetry 0.00) at Dy. That isn't given as a value, since the 4f electrons are frozen as a round shell, which leaves out their own gradient.", "By Löwdin's projections, Mn's d orbitals hold 5.89 electrons, and dxy + dx²−y² − (dxz + dyz)/2 − dz² is −0.07, with z along the axis of Vzz. These counts move charge from anions to cations, so they compare only between sites with like neighbours, and to about 0.03 electron. A positive imbalance makes Vzz more positive, but uneven p orbitals, which aren't counted, often outweigh it.", "At Ge1, Ge2 and Ge3, a coarser mesh of k-points may change the gradient by up to a quarter, or by 0.04 × 10²¹ V/m² where it is small."]}, "run_times": {"this_property": ["Our DFT code, r²SCAN single point with electric field gradients, 2 runs (26 atoms, spin-polarised): 36 s (400 k-points) and 44 s (192 k-points) on 16 vCPUs (AMD EPYC).", "Our DFT code, r²SCAN single point (26 atoms, 300 k-points, spin-polarised): 48 s on 16 vCPUs (AMD EPYC).", "Together these used 34 vCPU-minutes."]}}